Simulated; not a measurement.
{"formula": "Rb2AgNbS4", "space_group": "Fddd", "property": "point defect", "of": {"defect": "S vacancy"}, "method": {"name": "HSE06 supercell at one k-point, with the atoms held where r²SCAN+rVV10 left them after a search in PBEsol, and corrected for its size", "program": "VASP 6.6.1, with our DFT code for the band gap and the permittivities, and pydefect 0.10.1 for the correction", "known_error": "Seven anion vacancies' levels were 0.5 eV from measured ones on average."}, "notes": ["Charges from +2 to 0 were calculated, in a supercell of 48 atoms whose images lie 11.1 Å apart. There, at one mean-value k-point, away from Γ, VASP relaxed six defect structures with PBEsol, and then, with r²SCAN+rVV10, the best at each charge that the defect held. A relaxation stops, often at its first step in the second functional, once it is predicted to gain under 4 meV more in the first or 8 meV in the second, and that gain is counted. One that runs out of steps may have up to 50 meV left. The size correction (after Kumagai and Oba) uses a static permittivity of 5.6 to 7.9 by axis.", "The remaining notes are on the crystal's structure and ground state.", "r²SCAN+rVV10 puts Cu's and Ag's filled d levels too high, so such a compound's gap is typically 0.6 to 1.1 eV too narrow, and can close."], "caution": "Some of these results are doubtful; see the notes after them.", "values": {"host_band_gap_eV": 3.13, "stable_charges": [1, 0], "further_charges_may_be_stable": true, "transition_levels": [{"charges": "+1/0", "above_valence_band_eV": 1.17, "below_conduction_band_eV": 1.97}]}, "structure": {"origin_choice": 2, "cell": {"a": 5.906, "b": 13.459, "c": 23.266}, "sites": [["Rb", "16g", 0.125, 0.125, 0.4443], ["Ag", "8a", 0.125, 0.125, 0.125], ["Nb", "8b", 0.125, 0.125, 0.625], ["S", "32h", 0.0917, 0.2737, 0.9322]], "relaxed_in": "r²SCAN+rVV10", "starting_structure": "a measured one from the Crystallography Open Database"}, "ground_state": {"method": "r²SCAN+rVV10", "program": "our DFT code", "energy_above_hull_meV_per_atom": 0, "magnetic_order": "none"}, "notes_on_the_results": {"notes": ["VASP then ran HSE06 on two of the defect's structures and on the perfect cell, with the atoms held. Those are the states that were stable in r²SCAN or might become so, and the hybrid hasn't tested any other charge. The valence-band top is the perfect cell's highest level, moved by r²SCAN's step from its k-point to the true top, and the gap of 3.1 eV is HSE06's by our DFT code.", "As the Fermi level rises through the gap, the defect's charge goes from +1 to 0. (+1/0) lies 1.17 eV above the valence-band top and 1.97 eV below the conduction-band bottom. No negative state was found to be stable in the gap.", "Counting from the valence-band top, the study from r²SCAN+rVV10's energies, in the same gap, has (+1/0) at 1.06 eV.", "At a charge of +1, with one unpaired electron and 82% of the atoms' spin on one Nb, its nearest Nb (at first 2.29 Å away) moves about 0.1 Å outwards, and its nearest Ag (at first 2.54 Å away) moves about 0.35 Å outwards. At a charge of 0, its nearest Nb (at first 2.29 Å away) moves about 0.25 Å outwards, and its nearest Ag (at first 2.54 Å away) moves about 0.45 Å inwards.", "No run was made at a negative charge, since the search stops where PBEsol shows no level of the defect's own for more electrons, so such a state isn't ruled out.", "HSE06 often makes so wide a gap too narrow, by a few tenths of an eV or, in the widest, by over 2 eV, so levels may lie further from one edge or both than is given, and one just inside the true gap may be missed."]}, "run_times": {"this_property": ["Our DFT code, r²SCAN single point, 2 runs (16 atoms): 11 s (20 k-points) and 24 s (120 k-points) on 4 vCPUs (AMD EPYC).", "Our DFT code, r²SCAN single point with band energies (16 atoms, 20 k-points, bands at 64 k-points): 11 s on 16 vCPUs (AMD EPYC).", "Our DFT code, r²SCAN single point with band energies (16 atoms, 20 k-points, bands at 20 k-points): 22 s on 4 vCPUs (AMD EPYC).", "Our DFT code, HSE06 single point with band energies (16 atoms, 24 k-points, bands at 2 k-points): 3.4 min on 16 vCPUs (AMD EPYC).", "Our DFT code, r²SCAN single point with band energies (16 atoms, 75 k-points, bands at 4 k-points): 19 s on 4 vCPUs (AMD EPYC).", "Our DFT code, r²SCAN DFPT Γ-point phonons, permittivity and Born charges with their ground state (16 atoms, 40 k-points, further k-points of its own for the field's response): 55 s on 16 vCPUs (AMD EPYC).", "pydefect, finite-size charge corrections, 7 runs: 2 s each on 4 vCPUs, summing to 14 s.", "Its runs, timed or not, include those on the perfect crystal, and the semilocal search for the defect's structures."]}}